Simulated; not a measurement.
{"formula": "In2SiS3", "space_group": "P-1", "property": "surface energy and band edges", "of": {"face": "(0 1 0)", "termination": "In, with InS2 at 0.85 Å beneath it as cut"}, "method": {"name": "r²SCAN+rVV10 on a slab, with HSE06 for the band edges that are marked so", "program": "dft", "known_error": "In our tests on ten faces, ionisation energies were on average 0.4 eV off in HSE06 and 0.8 in r²SCAN, and up to 1.1 and 1.7 too low (MgO), and seven faces' affinities 0.3 and 0.4 eV off on average, and up to 0.9 and 1.2; the surface energy is untested."}, "notes": ["Layers, chains or molecules can stay where the learned potential left them, with forces under the limit, so the outer atoms' moves are unsure.", "The slab is bare and stoichiometric. A learned potential (PET-OMat) chose its cut and starting positions, from which r²SCAN+rVV10 relaxed it, with its middle held. A reconstruction may have been missed.", "The remaining notes are on the crystal's structure and ground state.", "The gap in r²SCAN+rVV10 is typically 20 to 30% too narrow, by our tests."], "caution": "The crystal's structure or ground state is in some doubt; see the notes after the results.", "values": {"surface_energy_J_per_m2": 0.2, "ionisation_energy_eV": 4.77, "electron_affinity_eV": 3.28, "ionisation_energy_hse06_eV": 4.82, "electron_affinity_hse06_eV": 3.03, "gap_at_face_eV": 1.49, "tensile_surface_stress_averaged_over_directions_N_per_m": -0.1, "outer_atoms_move_out_from_slab_middle_A": {"In": -0.11}}, "structure": {"cell": {"a": 6.272, "b": 6.607, "c": 8.201, "alpha": 113.68, "beta": 93.75, "gamma": 101.52}, "sites": [["In", "2i", -0.0137, 0.1159, 0.3459], ["In", "2i", 0.2857, 0.738, 0.097], ["Si", "2i", 0.4506, 0.5716, 0.6821], ["S", "2i", 0.1219, 0.517, 0.724], ["S", "2i", 0.3246, 0.2708, 0.0784], ["S", "2i", 0.4984, 0.7499, 0.5097]], "relaxed_in": "r²SCAN+rVV10", "starting_structure": "a calculated one from the Alexandria database", "slab": {"atoms": 36, "thickness_A": 17.6, "surface_cell": {"a": 6.27, "b": 8.2, "gamma": 86.2}}}, "ground_state": {"method": "r²SCAN+rVV10", "program": "dft", "energy_above_hull_meV_per_atom": 90, "magnetic_order": "none"}, "notes_on_the_results": {"notes": ["The cut breaks only long contacts, 7.8 In–S (3.52 to 3.55 Å) and 5.8 In–In (3.45 to 3.49 Å) per nm², for the two new faces together.", "The remaining notes are on the crystal's structure and ground state.", "Another structure of this formula, one built by analogy with a form of Tl₂SiS₃, in space group P-1 too but with its atoms arranged differently, lies 6 meV per atom below the crystal."]}, "run_times": {"this_property": ["The learned potential PET-OMat, first guess at the structure, which DFT may not use (12 atoms): 16 s on 4 vCPUs (Intel Xeon).", "The learned potential PET-OMat, screening and relaxations of candidate slabs, 3 runs (at most 128 atoms): from 51 s (1 face) to 8.7 min (14 faces) on 16 vCPUs (AMD EPYC), summing to 11 min.", "r²SCAN+rVV10 relaxation in a fixed cell, 2 runs (24 atoms, 6 k-points, cell with vacuum): 49 s (5 steps) and 3.7 min (8 steps) on 4 vCPUs.", "r²SCAN+rVV10 relaxation in a fixed cell, 6 runs (6 k-points, cell with vacuum): from 16 s (24 atoms, 8 steps) to 49 s (36 atoms, 7 steps) on 16 vCPUs, summing to 2.9 min.", "r²SCAN+rVV10 single point, 10 runs: from 9 s (12 atoms, 60 k-points) to 53 s (24 atoms, 12 k-points, cell with vacuum) on 4 vCPUs, summing to 4.4 min.", "r²SCAN+rVV10 single point, 5 runs (12 k-points, cell with vacuum): from 22 s to 40 s (both of those: 36 atoms) on 16 vCPUs (Intel Xeon), summing to 2.5 min.", "r²SCAN+rVV10 single point with band energies, 5 runs: from 14 s (12 atoms, 60 k-points, bands at 1 k-point) to 46 s (36 atoms, 12 k-points, bands at 20 k-points, cell with vacuum) on 16 vCPUs, summing to 2.7 min.", "r²SCAN+rVV10 single point with band energies (12 atoms, 30 k-points, bands at 1 k-point): 13 s on 4 vCPUs (Intel Xeon).", "HSE06 single point with band energies (12 atoms, 60 k-points, bands at 7 k-points): 17 s on 32 vCPUs (AMD EPYC).", "HSE06 single point, 4 runs (24 atoms, 4 k-points, cell with vacuum): 15 to 41 s each on 16 vCPUs, summing to 1.9 min.", "Together these used 6.5 vCPU-hours.", "These runs were for 4 cuts of its faces together."]}}